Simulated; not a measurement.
{"formula": "Yb2CoRuO6", "space_group": "P-1", "property": "orbital make-up of the electronic states", "method": {"name": "r²SCAN+U (U = 2.3 eV on Co), with Löwdin's projections of the states", "program": "our DFT code", "known_error": "In our tests on eleven compounds of Cr to Ni, VASP's U, which acts on other orbitals than our DFT code's, gave the d states 1 to 9 points more of the valence edge, in one made the lowest empty state another band's, and moved the d states' centre up by up to 0.4 eV and the anion's p down by up to 0.6 in the five where those were compared, while another choice of orbitals often changes a share by 10 to 60% of itself."}, "notes": ["Our DFT code projects the states on free atoms' orbitals, made orthogonal by Löwdin's method, and our own script averages over energy, so counts and shares are approximate.", "A shell's centre is the mean energy of the middle 80% of its filled states, over all its element's atoms, and its marks are the means around their 10% and 90% points. Its count includes its share of the bonds, so a formally empty shell has one too.", "What a shell has below the lowest energy that is counted, as in the 2s bands of N, O and F, is left out, so its count can be short.", "Energies are from the Fermi level, and states are counted down to −12 eV. A shell may have gaps between its marks, so its centre is a mean and needn't be a level. Weight in a distant band can pull a mark far out, and the centre too.", "The U lowers the filled states of the shell that it acts on and raises the empty ones, so these figures depend on its size.", "Densities of states are of both spins, and are converged to about 5%, except beside narrow peaks and in dips. Those at the Fermi level are averaged over about 0.1 eV, so beside a steep edge they take in its tail.", "The rest of the states lies in shells that aren't named, such as most elements' outer s, or in no orbital, as between the atoms. Most metals' empty p shells aren't projected on, so their neighbours' counts and shares take in part of that weight.", "The d shell of Yb is wide enough to take in part of the neighbours' states, so its weight in the filled states and at the Fermi level can be too high.", "These states are calculated without spin–orbit coupling, which would split Yb 4f.", "The remaining notes are on the crystal's structure and ground state.", "The crystal's structure is within 0.1 Å of space group C2/m.", "r²SCAN binds trivalent Yb too weakly, by about 0.6 eV for each Yb atom beyond its usual error, and divalent YbCl₂ by 0.4, in our tests against measurement. It also puts Yb's filled 4f levels too high, which narrows the gap of a compound of divalent Yb or closes it.", "The magnetic orders were compared without spin–orbit coupling, which is strong on Ru, and can change which is lowest.", "r²SCAN+U can choose the wrong magnetic order, or give one to a crystal that really has none."], "caution": "The crystal's structure or ground state is in some doubt; see the notes after the results.", "structure": {"cell": {"a": 5.501, "b": 5.405, "c": 5.476, "alpha": 119.95, "beta": 91.44, "gamma": 119.14}, "sites": [["Yb", "2i", 0.2809, 0.5267, 0.7771], ["Co", "1a", 0, 0, 0], ["Ru", "1f", 0.5, 0, 0.5], ["O", "2i", 0.1441, 0.8813, 0.6152], ["O", "2i", 0.3233, 0.5069, 0.1806], ["O", "2i", 0.3282, 0.0091, 0.1877]], "relaxed_in": "r²SCAN+U (U = 2.3 eV on Co)", "starting_structure": "a calculated one from the Alexandria database"}, "values": {"filled_shells": {"Yb 5d": {"electrons_per_atom": 1.0, "centre_eV": -4.91, "lower_mark_eV": -7.0, "upper_mark_eV": -2.2}, "Yb 4f": {"electrons_per_atom": 13.3, "centre_eV": -1.39, "lower_mark_eV": -2.1, "upper_mark_eV": -0.7}, "Co 3d": {"electrons_per_atom": 7.2, "centre_eV": -3.7, "lower_mark_eV": -6.6, "upper_mark_eV": -1.4}, "Ru 4d": {"electrons_per_atom": 5.7, "centre_eV": -4.81, "lower_mark_eV": -7.3, "upper_mark_eV": -1.1}, "O 2p": {"electrons_per_atom": 4.9, "centre_eV": -4.35, "lower_mark_eV": -6.8, "upper_mark_eV": -1.9}}, "states_at_the_fermi_level_per_eV_per_atom": 0.92, "mean_states_per_eV_per_atom_in_ranges_from_the_fermi_level": {"−1.5 to 0 eV": 1.2, "−0.3 to 0 eV": 0.34, "0 to 0.3 eV": 0.63, "0 to 1.5 eV": 0.27}, "shares_at_the_fermi_level_percent": {"Yb 4f": 73, "Ru 4d": 16, "O 2p": 8, "Yb 5d": 1, "the rest": 1}, "states_at_the_fermi_level_per_eV_per_atom_of_its_element": {"Yb 5d": 0.062, "Yb 4f": 3.35, "Co 3d": 0.045, "Ru 4d": 1.52, "O 2p": 0.12}}, "ground_state": {"method": "r²SCAN+U", "program": "our DFT code", "energy_above_hull_meV_per_atom": 77, "magnetic_order": "ferrimagnetic"}, "notes_on_the_results": {"notes": ["Within 1.5 eV of the Fermi level the density of states, per eV and atom and averaged over about 0.1 eV, is highest (5.37) at the lower end of that range. Within 1.5 eV of the Fermi level it is lowest (0.000) at +1.40 eV.", "The remaining notes are on the crystal's structure and ground state.", "Another structure of this formula, one built by analogy with a form of La₂CoRuO₆, in space group P2_1/c, lies 71 meV per atom below the crystal.", "The electrons with a U may settle in several states, and this is the lowest that a search found in this cell.", "The crystal comes out as a metal with its U, which suits insulators: a U favours moments, and an order of charges or orbitals that would open a gap can be missed."]}, "run_times": {"this_property": ["Our DFT code, r²SCAN+U single point with density of states (10 atoms, 576 k-points, 3,825-point k-mesh for the density of states, spin-polarised): 7.0 min on 16 vCPUs (Intel Xeon)."]}}